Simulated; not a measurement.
{"material": "amorphous SiO₂/largely crystalline HfO₂ with an oxide layer of 50% P and 50% U", "family": "dipole layers between amorphous silica and largely crystalline hafnia", "design": {"dopant": "U", "codopant": "P", "share": 50}, "added_cations_1e14_per_cm2": {"P": 3.63, "U": 3.63}, "method": "Learned potentials made this structure. NEP89 quenched the two films, and PET-MAD relaxed them, and then, with every mass set to 25 u, melted the middle of the stack at 5000 K, held it at 3200 K for 4.5 ps, cooled it to 1400 K in 9 ps and then to 100 K, and relaxed it. r²SCAN at 500 eV (PAW, Γ point, dipole correction) then relaxed it for up to 12 steps, towards 0.12 eV/Å. Atoms tagged 0 stayed where the potentials put them, and those tagged 2 moved as one body. The undoped stacks' and crystalline oxides' values were calculated beforehand in the DFT code, with the same PAW files. A threshold shift is the vacuum step of a blank, which is the same stack with a layer of HfO₂, less this stack's. In trials with P alone, no chain of bonds joined the silica to the hafnia in 3 of 16 cells. The shift of such a cell is that of two separate faces with the oxide between them, and not of a bonded gate stack.", "check_against_measurements": "This method missed its check: for six elements, differences between mean shifts were 0.32 V off, where 0.25 was allowed and predicting no change gives 0.44. That supports a large change's direction, and not its size. The other quantities are unchecked. No measured shift was compared for P. No measured shift was compared for U.", "limits": "There is no silicon channel, gate metal or fixed charge, and the layer was put at the interface by hand. The potentials have no explicit long-range electrostatics. PET-MAD's energies favour large dipoles more than r²SCAN's do, so it probably exaggerates differences between layers. The slab's free faces can set its gap. The melt's height is fixed by an assumed volume for each oxide, which the added thickness mostly repeats.", "note": "This is one small glass. Its step scatters from glass to glass by 0.6 to 1.2 V, depending on the layer, so only the mean of many is a prediction. A state's shares are as the DFT code divides it among the atoms, and another division would give other shares.", "zero_of_the_shifts": "The blank only adds HfO₂ to HfO₂, which should shift nothing, yet its vacuum step lies 0.26 ± 0.05 V from that of the stack with no layer, for an unknown cause. So the zero of these shifts is unsure by about that much, and those from the blank were mostly more negative than the measured ones.", "threshold_shift_of_all_cells_V": {"mean": -0.467, "standard_error": 0.073, "cells": 119, "mean_from_the_stack_with_no_layer": -0.19}, "r2SCAN": {"vacuum_step_hafnia_less_silica_eV": -1.734, "slab_gap_eV": 1.71, "highest_filled_state_shares": {"Si": 0.04, "O": 0.95, "Hf": 0.0, "P": 0.01, "U": 0.0}, "lowest_empty_state_shares": {"Si": 0.0, "O": 0.11, "Hf": 0.0, "P": 0.0, "U": 0.88}, "threshold_shift_V": -0.241, "largest_force_left_eV_per_angstrom": 0.107, "dopants": {"P": {"effective_coordination_number": 3.98, "oxygen_bond_angstrom": 1.533, "share_of_its_oxygens_on_Si": 0.31, "share_of_its_oxygens_on_Hf": 0.56}, "U": {"effective_coordination_number": 4.05, "oxygen_bond_angstrom": 1.998, "share_of_its_oxygens_on_Si": 0.06, "share_of_its_oxygens_on_Hf": 0.53}}, "Si_O_Si_bridges": 43, "oxygens_on_one_Si": 11, "O_O_bonds": 0}, "structure_from_the_learned_potentials": {"cell_angstrom": [10.5, 10.5, 31.0], "elements": "Si Si O O O Si O Si Si O O Si O O Si O O O O O O Si O O Si Si Si Si O O O Si O O O O Si O Si O O O O O Si O O O Si O O Si O Si O O Si O O O Si O Si O O O O O Si O Si O O O O Hf O Hf O Hf O O Hf O Hf Hf O O Hf O O O Hf O Hf O Hf O O O Hf O Hf O Hf Hf O Hf O O O O O O O O O O O O Hf O O O O Hf Hf O O Hf O O O Hf Hf Hf O Hf O O Hf O O O O P O O O O O O O O U O O O O U O O O U O O P O U P O P O O", "tags": "011011000100011110110110101111011001110111111100100100111010000011000100212111112222122221121212211111221112212111212121221212121222212221112211111111111111111111111111111111", "positions_angstrom": [[5.265, 9.789, 6.489], [7.586, 5.745, 9.549], [1.448, 5.456, 14.114], [4.364, 3.748, 6.894], [8.681, 5.248, 10.657], [2.024, 5.295, 12.56], [2.082, 4.79, 7.545], [4.171, 7.804, 8.503], [0.012, 1.104, 7.216], [3.802, 9.734, 12.16], [4.382, 6.175, 8.222], [0.307, 8.926, 6.225], [2.952, 1.602, 7.699], [8.475, 0.381, 10.619], [8.753, 9.4, 11.127], [6.473, 0.22, 16.613], [7.247, 6.428, 12.916], [5.263, 8.869, 7.867], [9.716, 2.819, 11.027], [4.72, 2.867, 14.519], [6.665, 4.502, 9.015], [3.518, 8.119, 11.668], [1.789, 2.936, 9.429], [0.81, 10.486, 6.328], [1.125, 0.859, 14.036], [8.231, 9.89, 6.462], [2.59, 1.095, 16.839], [6.521, 7.43, 11.82], [2.942, 3.978, 12.683], [1.921, 1.152, 12.663], [0.596, 0.721, 8.714], [6.751, 4.929, 13.525], [9.282, 0.566, 17.562], [3.448, 6.298, 5.853], [4.139, 8.991, 5.563], [6.552, 5.314, 15.09], [3.253, 0.711, 11.81], [6.992, 2.566, 10.969], [2.056, 1.378, 9.032], [1.704, 8.667, 11.712], [9.289, 8.348, 10.031], [2.046, 1.135, 15.323], [6.623, 6.793, 10.33], [7.011, 7.896, 15.93], [10.063, 4.383, 10.625], [4.338, 1.9, 12.09], [1.498, 8.148, 5.434], [10.365, 4.466, 9.021], [8.454, 1.966, 10.478], [6.758, 9.815, 5.803], [2.825, 8.132, 7.644], [6.665, 2.957, 9.408], [8.307, 6.558, 8.314], [2.994, 7.885, 6.036], [3.814, 8.068, 10.044], [2.833, 0.66, 10.226], [4.377, 3.267, 12.997], [8.932, 0.849, 6.853], [1.024, 9.674, 14.004], [9.318, 9.075, 5.535], [3.603, 5.219, 7.114], [0.397, 2.699, 7.106], [4.455, 2.186, 7.501], [5.073, 0.924, 6.664], [5.467, 4.449, 12.641], [0.723, 4.955, 11.604], [5.297, 2.321, 8.9], [10.45, 8.149, 7.643], [1.056, 3.74, 8.214], [5.029, 7.668, 12.265], [9.045, 8.014, 8.472], [8.076, 9.159, 7.894], [2.089, 5.63, 25.507], [6.858, 7.002, 21.029], [9.085, 5.63, 25.503], [0.332, 9.05, 21.047], [9.216, 5.494, 14.53], [3.809, 3.376, 21.259], [4.024, 1.731, 17.008], [7.144, 1.198, 21.563], [9.078, 2.82, 25.563], [2.084, 0.379, 25.513], [0.336, 1.671, 25.141], [0.34, 0.418, 23.557], [10.312, 1.817, 18.761], [9.092, 9.508, 24.043], [9.09, 0.381, 25.514], [0.335, 3.144, 23.754], [3.837, 6.919, 25.139], [8.727, 9.078, 14.629], [8.425, 5.953, 17.036], [5.586, 8.069, 25.566], [7.243, 5.164, 21.331], [5.582, 0.379, 25.499], [0.414, 1.904, 21.8], [7.345, 0.412, 23.556], [2.088, 4.257, 24.035], [9.113, 4.683, 21.976], [9.41, 8.381, 19.601], [2.023, 4.241, 21.945], [9.077, 3.177, 14.733], [7.51, 0.205, 19.957], [9.082, 4.255, 24.037], [7.323, 5.666, 23.557], [3.418, 5.443, 18.017], [3.866, 0.076, 21.366], [3.673, 4.27, 19.557], [5.58, 4.259, 24.039], [2.089, 2.821, 25.564], [0.818, 7.105, 20.863], [2.087, 8.072, 25.565], [2.573, 1.698, 21.354], [2.689, 9.957, 17.233], [7.907, 3.813, 13.292], [7.341, 8.39, 23.754], [1.336, 5.508, 18.777], [5.582, 5.627, 25.517], [9.021, 9.274, 21.92], [3.825, 0.41, 23.552], [0.262, 3.21, 20.284], [5.588, 9.501, 24.036], [5.58, 2.82, 25.564], [2.84, 6.604, 12.132], [3.838, 8.386, 23.746], [0.141, 0.564, 20.328], [3.832, 1.67, 25.133], [5.594, 2.749, 16.304], [3.834, 3.134, 23.738], [5.516, 4.353, 21.935], [7.336, 6.919, 25.141], [0.34, 8.39, 23.744], [0.341, 5.667, 23.552], [7.33, 3.14, 23.744], [0.364, 5.175, 21.128], [0.34, 6.923, 25.135], [2.089, 9.507, 24.037], [3.841, 5.663, 23.555], [7.55, 8.74, 20.432], [1.491, 1.779, 17.81], [2.11, 9.58, 21.921], [7.332, 1.673, 25.135], [9.092, 8.069, 25.566], [5.115, 1.745, 21.245], [9.012, 1.785, 22.105], [1.184, 9.118, 19.049], [0.627, 8.84, 12.748], [2.495, 4.901, 16.303], [0.012, 7.535, 13.238], [6.976, 4.849, 19.147], [7.106, 8.262, 18.486], [4.944, 6.845, 17.963], [7.592, 2.633, 15.793], [5.746, 9.772, 21.827], [9.459, 5.767, 19.613], [7.937, 9.682, 16.983], [7.418, 3.032, 20.534], [8.788, 3.18, 18.425], [0.264, 3.926, 15.756], [8.101, 2.318, 8.9], [8.874, 7.264, 14.748], [5.043, 4.534, 17.092], [6.359, 2.526, 18.297], [9.995, 9.698, 12.13], [0.018, 6.962, 18.476], [3.621, 9.561, 19.53], [0.507, 6.424, 16.205], [2.618, 9.049, 18.484], [7.477, 8.763, 11.875], [6.603, 6.271, 17.279], [7.393, 3.331, 19.014], [9.481, 8.38, 16.997], [1.163, 5.151, 15.601], [10.201, 1.611, 14.142], [2.669, 7.583, 18.04]]}, "structure_after_r2SCAN": {"cell_angstrom": [10.5, 10.5, 31.0], "elements": "Si Si O O O Si O Si Si O O Si O O Si O O O O O O Si O O Si Si Si Si O O O Si O O O O Si O Si O O O O O Si O O O Si O O Si O Si O O Si O O O Si O Si O O O O O Si O Si O O O O Hf O Hf O Hf O O Hf O Hf Hf O O Hf O O O Hf O Hf O Hf O O O Hf O Hf O Hf Hf O Hf O O O O O O O O O O O O Hf O O O O Hf Hf O O Hf O O O Hf Hf Hf O Hf O O Hf O O O O P O O O O O O O O U O O O O U O O O U O O P O U P O P O O", "tags": "011011000100011110110110101111011001110111111100100100111010000011000100212111112222122221121212211111221112212111212121221212121222212221112211111111111111111111111111111111", "positions_angstrom": [[5.265, 9.789, 6.489], [7.609, 5.729, 9.549], [1.467, 5.31, 14.057], [4.364, 3.748, 6.894], [8.696, 5.214, 10.664], [2.073, 5.16, 12.514], [2.082, 4.79, 7.545], [4.171, 7.804, 8.503], [0.012, 1.104, 7.216], [3.76, 9.618, 12.164], [4.382, 6.175, 8.222], [0.307, 8.926, 6.225], [2.952, 1.602, 7.699], [8.412, 0.347, 10.721], [8.728, 9.352, 11.163], [6.547, -0.054, 16.469], [7.251, 6.287, 12.954], [5.263, 8.869, 7.867], [9.71, 2.765, 11.006], [4.741, 2.618, 14.515], [6.665, 4.502, 9.015], [3.539, 8.008, 11.663], [1.792, 2.934, 9.431], [0.81, 10.486, 6.328], [1.141, 0.64, 14.022], [8.231, 9.89, 6.462], [2.611, 0.633, 16.824], [6.544, 7.338, 11.873], [2.983, 3.842, 12.683], [1.936, 1.031, 12.678], [0.596, 0.721, 8.714], [6.807, 4.742, 13.473], [9.317, 0.144, 17.515], [3.448, 6.298, 5.853], [4.139, 8.991, 5.563], [6.595, 5.052, 15.068], [3.249, 0.6, 11.79], [6.977, 2.568, 10.962], [2.056, 1.378, 9.032], [1.7, 8.505, 11.633], [9.257, 8.338, 10.036], [2.04, 0.823, 15.337], [6.649, 6.752, 10.368], [7.088, 7.558, 15.9], [10.065, 4.329, 10.614], [4.363, 1.756, 12.067], [1.498, 8.148, 5.434], [10.365, 4.466, 9.021], [8.422, 1.926, 10.491], [6.758, 9.815, 5.803], [2.825, 8.132, 7.644], [6.668, 2.952, 9.397], [8.307, 6.558, 8.314], [2.994, 7.885, 6.036], [3.847, 8.017, 10.051], [2.818, 0.617, 10.214], [4.398, 3.092, 13.007], [8.932, 0.849, 6.853], [1.069, 9.459, 13.946], [9.318, 9.075, 5.535], [3.603, 5.219, 7.114], [0.397, 2.699, 7.106], [4.455, 2.186, 7.501], [5.073, 0.924, 6.664], [5.492, 4.272, 12.667], [0.76, 4.853, 11.578], [5.297, 2.321, 8.9], [10.45, 8.149, 7.643], [1.056, 3.74, 8.214], [5.048, 7.582, 12.302], [9.045, 8.014, 8.472], [8.076, 9.159, 7.894], [2.124, 5.118, 25.437], [6.844, 6.496, 20.949], [9.12, 5.118, 25.434], [0.366, 8.546, 20.981], [9.242, 5.328, 14.499], [3.848, 2.923, 21.172], [4.071, 1.216, 16.972], [7.191, 0.738, 21.487], [9.113, 2.308, 25.493], [2.118, -0.133, 25.443], [0.371, 1.159, 25.071], [0.375, -0.094, 23.488], [10.354, 1.366, 18.737], [9.126, 8.997, 23.974], [9.124, -0.131, 25.445], [0.37, 2.632, 23.685], [3.872, 6.407, 25.07], [8.802, 8.918, 14.708], [8.522, 5.556, 17.048], [5.621, 7.557, 25.497], [7.281, 4.675, 21.272], [5.617, -0.133, 25.43], [0.445, 1.388, 21.757], [7.379, -0.1, 23.487], [2.122, 3.745, 23.966], [9.143, 4.194, 21.929], [9.383, 7.859, 19.552], [2.072, 3.758, 21.882], [9.108, 2.969, 14.685], [7.567, -0.262, 19.874], [9.117, 3.743, 23.968], [7.358, 5.154, 23.488], [3.45, 5.057, 17.934], [3.889, -0.379, 21.301], [3.707, 3.916, 19.508], [5.615, 3.747, 23.97], [2.124, 2.31, 25.494], [0.85, 6.609, 20.824], [2.122, 7.56, 25.496], [2.616, 1.227, 21.26], [2.658, 9.478, 17.163], [7.972, 3.646, 13.236], [7.376, 7.878, 23.685], [1.294, 5.059, 18.614], [5.617, 5.115, 25.448], [9.039, 8.765, 21.853], [3.86, -0.102, 23.482], [0.295, 2.728, 20.263], [5.622, 8.989, 23.966], [5.614, 2.308, 25.494], [2.88, 6.481, 12.123], [3.873, 7.874, 23.677], [0.138, 0.081, 20.28], [3.867, 1.158, 25.064], [5.632, 2.238, 16.264], [3.869, 2.622, 23.669], [5.554, 3.864, 21.862], [7.371, 6.407, 25.072], [0.375, 7.878, 23.675], [0.376, 5.155, 23.483], [7.364, 2.628, 23.675], [0.399, 4.693, 21.117], [0.374, 6.411, 25.066], [2.123, 8.996, 23.968], [3.876, 5.151, 23.486], [7.498, 8.272, 20.461], [1.563, 1.316, 17.848], [2.13, 9.108, 21.85], [7.367, 1.161, 25.066], [9.127, 7.557, 25.497], [5.157, 1.275, 21.205], [9.041, 1.322, 22.07], [1.178, 8.649, 19.001], [0.634, 8.685, 12.671], [2.574, 4.607, 16.18], [-0.012, 7.378, 13.134], [7.029, 4.4, 19.058], [7.071, 7.851, 18.471], [4.956, 6.469, 17.609], [7.627, 2.429, 15.744], [5.811, 9.262, 21.716], [9.474, 5.278, 19.621], [7.887, 9.302, 17.075], [7.47, 2.57, 20.46], [8.842, 2.737, 18.359], [0.322, 3.692, 15.658], [8.09, 2.267, 8.908], [8.965, 7.105, 14.728], [5.105, 4.072, 17.072], [6.41, 2.067, 18.245], [10.021, 9.604, 12.117], [-0.077, 6.473, 18.394], [3.623, 9.148, 19.46], [0.592, 6.165, 16.167], [2.615, 8.596, 18.441], [7.514, 8.659, 11.969], [6.635, 5.785, 17.123], [7.444, 2.888, 18.941], [9.485, 7.981, 16.978], [1.231, 4.907, 15.519], [10.217, 1.389, 14.13], [2.731, 7.121, 18.076]]}, "run_times": ["melt and quench of 2 cells with the learned potential PET-MAD, 64 runs (174 atoms): 2,369 to 5,615 s each on 4 vCPUs (AMD EPYC, Intel Xeon).", "r²SCAN relaxation, 128 runs (174 atoms): 483 to 8,116 s each on 16 vCPUs (AMD EPYC, Intel Xeon).", "HSE06 single point, 4 runs (174 atoms): 619 to 844 s each on 16 vCPUs (AMD EPYC)."]}